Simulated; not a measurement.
{"step": "NiCl* → Ni* + Cl*", "covered_by": "Ni*, 18 in the cell, or 15.6 a nm²", "face": "NiSi₂(111)", "about": "Part of a network of reactions for the thermal atomic layer deposition of NiSi2 on itself. The slab was cut from the crystal at rev-vdW-DF2's lattice (a = 5.437 Å), and is 10.9 Å thick, with its lowest 50% of atoms held and Si outermost. In rev-vdW-DF2 it had the lowest surface energy of 18 endings of 9 low-index faces that aren't polar, each in its smallest cell, at chemical potentials midway between those of the film's equilibria with its two neighbouring solids. In rev-vdW-DF2's tests of this slab with Cl, CO and an adatom, a finer k-mesh than the energies' moved an energy of adsorption by up to 0.02 eV (2.5%), a wider cell (where the site was the same) by 0.009 eV (1.1%), and more held layers by 0.01 eV (1.2%), where the percentages are of those energies' mean size.", "method": "Plane-wave PAW DFT in our DFT code. rev-vdW-DF2 made the structures and vibrations, from starts that learned potentials proposed, and r²SCAN+rVV10, optB88-vdW and RPBE are single points on those structures. optB88-vdW is close kin to rev-vdW-DF2, so their agreement shows little. RPBE has no dispersion, so it binds large fragments too weakly, to the slab and to each other. A star marks what is adsorbed. Energies are electronic, with no zero-point energy unless they say so. PET-MAD ran with D3 dispersion. The slab is Ni36Si72, with its lowest 54 atoms held, in a cell of 1.15 nm² by 27.5 Å, with a dipole correction. Its k-mesh is 2×2 shifted for structures and 3×3 shifted for energies, which are extrapolated from a Gaussian smearing of 0.2 eV. Each energy had a search for lower electronic states. rev-vdW-DF2's also tested for a magnet, and the other methods have spin only where it found one. But r²SCAN+rVV10, which favours magnets, was tried with spin on this layer in any case. In a bond or a structure the slab's atoms are marked (s) and the layer's (l), and z is from the slab's highest atom under the layer alone. Atoms count as bonded within 1.22 times the sum of their covalent radii plus 0.1 Å, and hollows of different stacking aren't told apart. Wavenumbers are with the slab held still, so by the reduced mass the stretch of a bond to one of its atoms is too low, by up to about half where that atom is much the lighter. The layer is held still too, so the stretch of a heavy atom's bond to one of its light atoms can be several times too low. The layer serves as the surface. Its atoms stay near their places in the lowest arrangement found in which all touch the slab, and none of the slab's moves by over about 1.8 Å. Each energy is taken against that layer alone. Whatever the equation names is added to the whole layer. Whether such a layer would form, or last at a process's temperature, isn't tested here. Each reactant and product is at its lowest found, in a cell of its own with the whole layer.", "the_layer_alone_in_rev-vdW-DF2": {"copies_by_their_bonds": {"Ni to 3 Ni and 4 Si": 9, "Ni to 1 Ni and 3 Si": 9}, "contacts_of_bonding_length_between_copies": {"Ni–Ni": 27}, "it_rebuilds_the_face": "It moves atoms of the slab by up to about 1.4 Å."}, "search": "The learned potential PET-MAD began 18 scans and 40 guesses with the bonds half made, and refined the lowest. DFT tried 3 of its lowest paths, and a lower one may exist. Moves between sites are taken to be faster than the step.", "known_errors": ["Against 15 barriers of small molecules on Ru, Rh, Ir and NiAl, derived from measurements (three are those of functionals that match molecular beams, one of them RPBE), the mean absolute error was 0.41 eV (46% of the mean size) in rev-vdW-DF2, 0.50 (55%) in r²SCAN+rVV10, 0.35 (39%) in optB88-vdW and 0.16 (18%) in RPBE. On average rev-vdW-DF2 put the 7 from the gas 0.56 eV (77%) too low, the 5 splittings on the surface 0.29 eV (31%) too low and the 3 recombinations 0.28 eV (22%) too high. In rev-vdW-DF2, 29 differences between them of over 0.2 eV (0.87 on average) were 58% off, and 86% had the right sign. So rev-vdW-DF2 missed our pass mark (0.2 eV and 25%, with differences under 50% off and 85% right in sign). RPBE met it. Trends between faces are barely tested. No measured case had a halogen, a precursor or a large ligand, or was on Mo or a silicide.", "In all 26 whole reactions that were checked against tabulated enthalpies (of metal halides, carbonyls and RuO₄), all four methods put the way from the gaseous precursor to the film too far uphill, by a mean 1.6 to 1.9 eV a molecule (47% to 57% of the mean size). Their spread doesn't show this error, and how it's shared among the steps is unknown.", "That check is of clean faces. Among spectators only two values were checked, water's binding among O on Ru and CO's barrier to burning among O on Rh (with 0.44 of a layer, against the measured 0.5), and the mean absolute error was 0.18 eV (20% of the mean size) in rev-vdW-DF2, 0.33 (37%) in r²SCAN+rVV10, 0.18 (21%) in optB88-vdW and 0.27 (30%) in RPBE. These are too few for a pass.", "A lower arrangement may exist. A fragment that is no step's reactant has seldom had such a start.", "Of 161 random states and tops on covered faces, a search twice as long from another seed found one lower by over 0.1 eV for 29 (18%), by 1.12 eV at most, and only a higher one for 25. It found one for 1 of the 2 that had none.", "In 14 random cases with no spin in the narrower cells, VASP's r²SCAN+rVV10 gave the saddles' heights over their two ends within 0.008 eV of this program's on average (1.0% of their mean size), and 0.04 eV at worst."], "outcome": "The top is a saddle that was converged on DFT's forces, with a negative curvature along its mode. DFT relaxations from its two sides gave the structures before and after it. Those could stop at 0.05 eV/Å, so either may be a shelf and no true minimum.", "top_above_the_reactants_eV": {"covered": {"rev-vdW-DF2": 0.75, "r²SCAN+rVV10": 0.81, "optB88-vdW": 0.73, "RPBE": 0.77, "range": "0.08 eV, 10% of their mean size (0.08 eV without RPBE)"}}, "top_above_the_products_eV": {"covered": {"rev-vdW-DF2": 0.14, "r²SCAN+rVV10": 0.14, "optB88-vdW": 0.1, "RPBE": 0.09, "range": "0.05 eV, 43% of their mean size (0.04 eV without RPBE)"}}, "reaction_energy_eV": {"covered": {"rev-vdW-DF2": 0.61, "r²SCAN+rVV10": 0.67, "optB88-vdW": 0.62, "RPBE": 0.68, "range": "0.07 eV, 11% of their mean size (0.06 eV without RPBE)", "signs": "agree"}, "clean": {"rev-vdW-DF2": -0.23, "r²SCAN+rVV10": -0.27, "optB88-vdW": -0.23, "RPBE": -0.26}}, "rates": {"about": "By transition-state theory, at kT/h over the highest in free energy of the top and the two sides, with no tunnelling, diffusion or count of equivalent paths. Where two fragments meet, a constant is per site, and is to be multiplied by both coverages. The adsorbate's atoms vibrate harmonically on a rigid slab, with imaginary modes and those under 50 cm⁻¹ raised to that, which understates the entropy of what is loosely bound. They leave out the layer's own vibrations and the entropy of its arrangements.", "°C": [200, 300, 400], "forward": {"rev-vdW-DF2_zero_point_change_to_the_top_eV": -0.01, "rev-vdW-DF2_prefactor_over_the_top_at_300_°C_per_s": "4.0e+12", "log10_rate_constant_per_s": {"rev-vdW-DF2": [4.7, 6.1, 7.1], "r²SCAN+rVV10": [4.1, 5.6, 6.6], "optB88-vdW": [5.0, 6.3, 7.3], "RPBE": [4.5, 6.0, 7.0], "range": [0.9, 0.7, 0.7], "range_without_RPBE": [0.9, 0.7, 0.7]}}, "backward": {"rev-vdW-DF2_zero_point_change_to_the_top_eV": -0.01, "rev-vdW-DF2_prefactor_over_the_top_at_300_°C_per_s": "4.8e+12", "log10_rate_constant_per_s": {"rev-vdW-DF2": [11.3, 11.6, 11.7], "r²SCAN+rVV10": [11.3, 11.5, 11.7], "optB88-vdW": [11.7, 11.9, 12.0], "RPBE": [11.8, 11.9, 12.1], "range": [0.5, 0.4, 0.4], "range_without_RPBE": [0.4, 0.4, 0.3]}}}, "in_rev-vdW-DF2": {"apart": {"NiCl*": "Ni to 4 Ni and 1 Si; Cl to 1 Ni", "Ni*": "Ni to 4 Ni and 3 Si", "Cl*": "Cl to 2 Ni"}, "along_the_path": {"before": {"eV_against_the_top_on_the_structures_mesh": -0.75, "parting_Ni1–Cl2_Å": 2.16, "bonded": "Ni to 4 Ni and 1 Si; Cl to 1 Ni"}, "top": {"eV_against_the_top_on_the_structures_mesh": 0.0, "parting_Ni1–Cl2_Å": 3.48, "bonded": "Ni to 4 Ni and 3 Si; Cl to 1 Ni"}, "after": {"eV_against_the_top_on_the_structures_mesh": 0.0, "parting_Ni1–Cl2_Å": 3.93, "bonded": "Ni to 4 Ni and 3 Si; Cl to 1 Ni"}}, "at_the_top": {"bonds_to_the_slab_Å": {"Ni1–Ni(l)": [2.31, 2.43, 2.43, 2.45], "Ni1–Si(s)": [2.65, 2.65, 2.85], "Cl2–Ni(l)": [2.19]}, "bader_charge_e": -0.47, "bader_charges_e": {"Ni1": 0.06, "Cl2": -0.53}, "work_function_eV": {"the_layer_alone": 4.96, "with_it": 5.26}, "wavenumbers_cm-1": "34 42 118 127 205 251", "structure_Å": "Ni1 0.00 0.00 1.61; Cl2 0.06 -3.33 2.62; Si(s) 0.00 -2.22 -0.17; Si(s) -1.91 1.11 0.16; Si(s) 1.92 1.11 0.17; Ni(l) 0.01 0.04 -0.69; Ni(l) 0.00 2.22 0.59; Ni(l) -1.87 -1.11 0.54; Ni(l) 1.88 -1.11 0.55; Ni(l) 0.01 -4.39 0.71"}}, "notes": ["The equation's Ni* is a further atom on the whole layer, which is often bound more weakly than the layer's own, and its coverage isn't the layer's."], "doubts": ["Some of these results are doubtful; see the notes after them."], "notes_on_the_results": {"doubts": ["On a rigid slab the saddle has no imaginary mode, so its lowest one is left out of the rates."]}, "run_times": ["a search for a fragment's layers with the learned potential PET-MAD (135 atoms): 3,081 s on 16 vCPUs (AMD EPYC).", "anneals by molecular dynamics, and relaxations with a learned potential, and not DFT (126 atoms): 50 s on one shared H100.", "relaxations with a learned potential, and not DFT (126 atoms): 1 s on one shared H100.", "rev-vdW-DF2 relaxation of a slab in our DFT code, 2 runs (126 atoms): 175 to 209 s each on 16 vCPUs (AMD EPYC).", "rev-vdW-DF2 single point on a slab in our DFT code, with a search for lower electronic states, 3 runs (126 to 128 atoms): 46 to 831 s each on 16 vCPUs (AMD EPYC, Intel Xeon).", "a search for a fragment's poses with the learned potential PET-MAD (128 atoms): 263 s on 16 vCPUs (Intel Xeon).", "a search for a step's saddles with the learned potential PET-MAD (128 atoms): 1,806 s on 16 vCPUs (AMD EPYC).", "rev-vdW-DF2 search for a saddle and its ends in our DFT code, with the learned potential PET-MAD choosing the steps (128 atoms): 940 s on 16 vCPUs (AMD EPYC).", "r²SCAN+rVV10 single point on a slab in our DFT code, with a search for lower electronic states, 2 runs (126 to 128 atoms): 167 to 280 s each on 16 vCPUs (AMD EPYC).", "optB88-vdW single point on a slab in our DFT code, with a search for lower electronic states, 2 runs (126 to 128 atoms): 78 to 93 s each on 16 vCPUs (AMD EPYC).", "RPBE single point on a slab in our DFT code, with a search for lower electronic states, 2 runs (126 to 128 atoms): 48 to 69 s each on 16 vCPUs (AMD EPYC).", "r²SCAN+rVV10 single point on a slab in our DFT code, with a search for lower electronic states, 2 runs (126 to 128 atoms): 407 to 727 s each on 32 vCPUs (AMD EPYC).", "rev-vdW-DF2 force constants of an adsorbate by finite differences in our DFT code (128 atoms): 488 s on 16 vCPUs (Intel Xeon)."]}